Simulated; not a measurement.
{"formula": "YCrSnO6", "space_group": "Cc", "property": "refractive index and optical absorption", "method": {"name": "r²SCAN+U by independent particles, moved to HSE06's gap, without excitons, local fields, phonons or spin–orbit coupling", "program": "dft", "known_error": "We have no test on magnets, and in our tests on 54 other crystals with direct gaps over 1.2 eV, it missed the refractive index measured below the gap by 3% on average."}, "notes": ["HSE06 can hold up moments and open a false gap in a compound that is really a metal, as many with one d electron or a mixed valence are.", "The onsets share the error of HSE06's gap. In our tests on 44 magnetic insulators of 3d metals, HSE06 missed the measured gap, mostly an edge of absorption, by 0.7 eV on average, and was usually too wide.", "Coordinates of k are in the reciprocal axes of the conventional cell.", "The remaining notes are on the crystal's structure and ground state.", "r²SCAN+U can choose the wrong magnetic order, or give one to a crystal that really has none.", "With a U, an order of the d orbitals can distort a crystal far more than it really does."], "caution": "Some of these results are doubtful; see the notes after them.", "structure": {"cell": {"a": 5.182, "b": 8.875, "c": 9.619, "beta": 90.51}, "sites": [["Y", "4a", 0, 0.0051, 0], ["Cr", "4a", 0.0004, 0.3311, 0.2506], ["Sn", "4a", 0.4901, 0.1681, 0.2478], ["O", "4a", 0.1184, 0.4821, 0.3598], ["O", "4a", 0.1503, 0.1857, 0.3591], ["O", "4a", 0.1812, 0.1759, 0.8609], ["O", "4a", 0.2841, 0.3285, 0.1383], ["O", "4a", 0.3277, 0.3064, 0.6386], ["O", "4a", 0.3453, 0.0068, 0.6381]], "relaxed_in": "r²SCAN+U (U = 1 eV on Cr)", "starting_structure": "a calculated one from the Open Quantum Materials Database"}, "values": {"refractive_index_at_long_wavelengths": 2.46, "electronic_permittivity": 6.07, "refractive_index_at_589_nm": 3.18, "refractive_index_at_589_nm_by_polarisation": {"along b": 2.88, "at 20° from a": 3.32, "at 19° from c": 3.41}, "birefringence_at_long_wavelengths": 0.124, "birefringence_at_589_nm": 0.53, "abbe_number": null, "onset_of_direct_absorption_at_1_per_μm_eV": 1.83, "onset_above_band_gap_eV": 0.12, "onset_of_direct_absorption_at_10_per_μm_eV": 1.99, "direct_absorption_at_589_nm_per_μm": 29, "efficiency_of_an_ideal_solar_cell_0.5_μm_thick_by_direct_absorption_percent": 24.1}, "ground_state": {"method": "r²SCAN+U", "program": "dft", "energy_above_hull_meV_per_atom": 173, "magnetic_order": "ferromagnetic"}, "notes_on_the_results": {"notes": ["Every transition is moved up by 1.19 eV, which makes the least direct gap 1.83 eV, as in HSE06. The band gap in HSE06 is 1.71 eV, and without phonons nothing is absorbed between the two.", "The transition across r²SCAN+U's least direct gap, at a point near k = (0.17, 0, −0.21), is weak: its Kane energy 2|p|²/m is 0.04 eV, as a mean over polarisations. No transition at that point up to 3.0 eV higher has a mean Kane energy of 1 eV.", "The polarisations' onsets lie close together: their spread, from where one reaches 1 per μm to where all do, is 0.03 eV.", "Up to 9 eV, the mean ε₂, smoothed by 0.1 eV, has peaks of 7.0 at 2.2 eV, 2.8 at 4.7 eV, 4.5 at 6.9 eV and 4.7 at 7.9 eV.", "Light of 589 nm lies above the direct gap, so the index there is the real part of a complex one, which we haven't tested and which can change fast with the wavelength. The mean index doesn't rise from 656 nm to 486, where it is 3.29 and 2.28, so it has no Abbe number.", "Sunlight (AM1.5G) offers 22.2 mA/cm² above the band gap of 1.71 eV, of which a film 500 nm thick on a mirror, with no reflection at its front, absorbs 18.6 by direct transitions. With only the radiative loss of a perfect absorber with that gap, a film's efficiency would be 24.1%. That is as uncertain as the absorption near the edge.", "The shift exceeds the gap that it corrects, so the strength of the absorption near the edge is uncertain. Where that absorption is strong, the index is uncertain too, even at long wavelengths. In a magnet one shift for all transitions is crude, and those within an ion's own shell, which colour many such crystals, are missing.", "The remaining notes are on the crystal's structure and ground state.", "The crystal's relaxation began in space group P-31c with 18 atoms in the primitive cell, and didn't keep that symmetry.", "In our tests on oxides of tetravalent or pentavalent Cr, so narrow a gap in r²SCAN with a U was typically a quarter of HSE06's. So it may be several times too narrow, though the only one that we could set against measurement was too wide."]}, "run_times": {"this_property": ["HSE06 single point with band energies (18 atoms, 32 k-points, bands at 6 k-points, spin-polarised): 76 s on 16 vCPUs (AMD EPYC).", "r²SCAN+U single point with independent-particle optics (18 atoms, 196 k-points, 98-point k-mesh for the optics, 146 bands, k·p interpolation between the k-points, spin-polarised): 71 s on 16 vCPUs (AMD EPYC).", "r²SCAN+U single point with independent-particle optics (18 atoms, 196 k-points, 1 k-point for the optics, 43 empty bands, spin-polarised): 76 s on 16 vCPUs (AMD EPYC).", "Together these used 59 vCPU-minutes."]}}